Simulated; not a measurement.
{"formula": "RbInHfCl6", "space_group": "P-31c", "property": "Bader charges", "method": {"name": "r²SCAN+rVV10, with Bader's analysis of the density", "program": "our DFT code", "known_error": "In our tests on over 100 crystals, our DFT code's and VASP's mean charges of an element differed by 0.01 e in the median, and by about 0.3 e at most, in perchlorates, where our DFT code's match a calculation with all the electrons."}, "notes": ["A Bader charge is not an oxidation state: in a salt it's usually smaller, and in an alloy it also counts how the atoms share the space.", "Our own script averages the atoms' charges, and gives any maximum of the density on a bond between two like atoms of a non-metal or metalloid to those atoms.", "The values leave out spin–orbit coupling.", "The remaining notes are on the crystal's structure and ground state.", "The gap of a halide in r²SCAN+rVV10 is typically 25 to 35% too narrow, by our tests."], "structure": {"cell": {"a": 7.769, "c": 10.79}, "sites": [["Rb", "2c", "1/3", "2/3", 0.25], ["In", "2b", 0, 0, 0], ["Hf", "2d", "2/3", "1/3", 0.25], ["Cl", "12i", 0.0786, 0.4038, 0.6195]], "relaxed_in": "r²SCAN+rVV10", "starting_structure": "a calculated one from the Alexandria database"}, "values": {"mean_charges_e": {"Rb": 0.89, "In": 0.85, "Hf": 2.5, "Cl": -0.71}, "mean_basin_volumes_Å3": {"Rb": 29.7, "In": 32.8, "Hf": 11.5, "Cl": 33.3}}, "ground_state": {"method": "r²SCAN+rVV10", "program": "our DFT code", "energy_above_hull_meV_per_atom": 71, "magnetic_order": "none"}, "notes_on_the_results": {"notes": ["The basins leave out 3% of the cell, where the density is under 0.001 electrons per bohr³."]}, "run_times": {"this_property": ["Our DFT code, r²SCAN+rVV10 single point with Bader charges (18 atoms, 81 k-points): 13 s on 16 vCPUs (Intel Xeon)."]}}